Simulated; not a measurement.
{"material": "amorphous Si₉₅La₅ oxynitride with 79% N", "family": "silicate glasses and oxynitrides", "design": {"base": "Si", "second": "La", "second_percent": 5, "third": null, "third_percent": 0, "fourth": null, "fourth_percent": 0, "nitrogen": 79}, "nominal_atomic_percent": {"La": 2.07, "N": 46.3, "O": 12.31, "Si": 39.32}, "method": "One cell of this glass, which learned potentials quenched from the melt and DFT then relaxed. One cell's values scatter about the glass's. Springs kept the hot anions from pairing. So fast a quench leaves more disorder than a real glass has, and the composition may really crystallise or unmix. VASP then calculated the cells in r²SCAN+rVV10 at one k-point, without spin. A cell counts as relaxed if no force is over 0.15 eV/Å. A learned potential proposes how the ions follow a strain or a field, and directions in which it slides are pinned. That can leave one cell's modulus a fifth too high. The moduli are Voigt's averages, an upper bound. Neighbours are counted within 1.32 times the cation's usual distance to its three nearest anions, and their means are over the cations. The mean bond length averages each kind of bond's median. The formation energy is from the elements' crystals and molecules, whose runs had their own cutoff and k-meshes, with no correction. The electrons' responses are plain r²SCAN's. The spectrum is of independent electrons on a finer mesh, with the empty bands raised by HSE06's shift. Tauc's line is fitted where α is 30,000 to 200,000 per cm, and no gap is given where it ends well below the cells' lowest transitions. The index is at 633 nm, from ε∞ in a finite field, with that spectrum's dispersion.", "check_against_measurements": {"summary": "Against measurements on dense films and bulk glasses of oxides and oxynitrides, this method's mean error, and its root-mean-square error in a change, were: density 1% low and 5% (45 cases); Young's modulus 18% low and 21% (29 cases); index 1% high and 3% (34 cases); dielectric constant κ 3% low and 37% (76 cases); Tauc gap 13% low and 23% (31 cases, and 1 with no value). Over amorphous materials of all sorts, they were 1% high and 2% for 50 bond lengths, and 1% high and 13% for 53 coordination numbers. No formation energy or thermal conductivity was compared.", "properties": {"density": {"bar": "met", "least_change_taken_as_resolved": "12%"}, "Young's modulus": {"bar": "missed, with an error in a change of 21% (23% among films), against a bar of 11% and 64% for predicting no change", "least_change_taken_as_resolved": "26%"}, "refractive index": {"bar": "missed, with an error in a change of 4.1% among films, against a bar of 3.5% and 19% for predicting no change", "least_change_taken_as_resolved": "7%"}, "dielectric constant κ": {"bar": "missed, with an error in a change of 37% (45% among films), against a bar of 15% and 90% for predicting no change", "least_change_taken_as_resolved": "45%"}, "Tauc gap": {"bar": "missed, with an error in a change of 23%, against a bar of 9% and 39% for predicting no change", "least_change_taken_as_resolved": "26%"}, "mean bond length": {"bar": "missed, with an error in a change of 2.7% among films, against a bar of 2% and 22% for predicting no change", "least_change_taken_as_resolved": "4%"}, "mean coordination number": {"bar": "missed, with an error in a change of 13% (15% among films), against a bar of 10% and 69% for predicting no change", "least_change_taken_as_resolved": "17%"}}}, "atoms_in_the_cell": {"La": 2, "N": 46, "O": 12, "Si": 39}, "density_g_per_cm3": 3.096, "youngs_modulus_gpa": 182.058, "mean_coordination": 4.195, "mean_bond_length_angstrom": 1.821, "formation_energy_ev_per_atom": -1.429, "bulk_modulus_gpa": 121.226, "shear_modulus_gpa": 72.841, "failures": [], "structure_from_the_learned_potential": {"cubic_cell_side_angstrom": 10.595, "positions_angstrom": {"La": [[0.505, 6.537, 3.48], [8.609, 8.528, 0.798]], "N": [[9.99, 10.021, 8.602], [2.028, 6.386, 9.809], [2.022, 7.518, 5.276], [10.576, 10.178, 0.738], [2.713, 0.365, 1.572], [9.684, 6.477, 9.895], [3.714, 0.522, 7.775], [2.299, 3.877, 8.417], [8.597, 5.846, 2.379], [3.439, 2.673, 3.297], [5.751, 2.204, 9.184], [2.242, 2.183, 5.859], [0.939, 3.43, 3.324], [7.809, 3.273, 6.077], [6.049, 9.147, 4.828], [3.491, 6.204, 7.367], [4.483, 6.318, 4.738], [9.323, 5.54, 5.04], [0.832, 1.453, 9.222], [2.213, 4.647, 5.503], [10.411, 3.508, 6.599], [6.354, 8.128, 0.02], [5.217, 1.826, 6.377], [9.315, 1.068, 6.953], [2.04, 9.442, 9.687], [3.569, 10.345, 4.849], [8.226, 9.131, 6.25], [1.234, 9.081, 3.235], [8.962, 9.092, 3.478], [2.13, 3.106, 0.707], [4.968, 10.573, 10.583], [9.343, 2.842, 1.802], [5.998, 7.445, 6.966], [3.712, 8.223, 0.78], [0.139, 9.572, 5.689], [0.29, 5.105, 1.294], [6.444, 10.123, 8.289], [8.774, 5.376, 7.875], [6.018, 1.324, 4.001], [4.667, 6.05, 9.571], [0.299, 0.706, 3.181], [7.147, 7.098, 4.412], [4.871, 2.307, 1.405], [2.596, 5.532, 2.628], [4.343, 8.576, 8.736], [8.243, 4.208, 0.084]], "O": [[0.899, 7.663, 0.895], [8.82, 1.927, 9.536], [5.138, 6.307, 1.88], [8.133, 8.01, 8.513], [5.079, 10.001, 2.507], [7.21, 1.46, 0.829], [0.031, 3.977, 9.536], [5.909, 3.71, 4.097], [9.294, 2.083, 4.38], [2.167, 9.099, 7.213], [3.607, 8.068, 3.265], [0.017, 7.415, 7.347]], "Si": [[8.156, 5.907, 3.948], [1.043, 8.322, 6.436], [1.601, 3.566, 6.785], [7.75, 8.756, 4.615], [1.383, 3.021, 9.681], [5.712, 7.434, 5.248], [9.001, 4.597, 6.386], [9.834, 1.188, 8.561], [0.58, 6.254, 0.077], [8.374, 2.48, 0.398], [10.27, 2.256, 3.108], [3.079, 6.109, 5.732], [5.185, 2.555, 3.099], [4.769, 7.064, 8.115], [3.567, 1.06, 6.139], [3.959, 6.458, 3.018], [5.04, 7.073, 0.407], [9.559, 9.995, 6.877], [10.428, 9.837, 3.999], [2.284, 7.983, 10.538], [5.631, 9.35, 9.622], [5.706, 1.555, 0.093], [1.67, 4.276, 1.944], [0.636, 10.349, 9.798], [5.199, 10.39, 4.081], [7.075, 8.77, 7.45], [6.356, 2.567, 5.294], [3.12, 9.659, 8.361], [2.659, 8.928, 4.245], [9.278, 2.359, 5.945], [9.331, 6.964, 8.261], [1.119, 10.396, 1.985], [4.074, 9.875, 1.253], [3.104, 5.42, 8.859], [9.207, 4.797, 9.433], [3.186, 2.052, 1.646], [2.288, 3.215, 4.429], [9.217, 4.552, 1.502], [5.391, 1.139, 7.994]]}}, "structure_relaxed_by_dft": {"cubic_cell_side_angstrom": 10.583, "positions_angstrom": {"La": [[0.502, 6.588, 3.429], [8.608, 8.515, 0.847]], "N": [[9.986, 9.997, 8.59], [2.03, 6.371, 9.804], [2.027, 7.511, 5.261], [10.561, 10.155, 0.74], [2.714, 0.358, 1.56], [9.677, 6.47, 9.876], [3.719, 0.516, 7.773], [2.288, 3.869, 8.415], [8.62, 5.877, 2.363], [3.418, 2.661, 3.296], [5.748, 2.217, 9.182], [2.231, 2.167, 5.862], [0.919, 3.429, 3.33], [7.795, 3.29, 6.049], [6.055, 9.133, 4.818], [3.483, 6.192, 7.356], [4.472, 6.302, 4.728], [9.332, 5.565, 5.026], [0.827, 1.441, 9.214], [2.214, 4.628, 5.504], [10.39, 3.504, 6.581], [6.359, 8.111, 0.014], [5.203, 1.848, 6.377], [9.277, 1.064, 6.96], [2.051, 9.428, 9.685], [3.582, 10.334, 4.851], [8.226, 9.124, 6.229], [1.249, 9.082, 3.239], [8.98, 9.056, 3.471], [2.103, 3.094, 0.716], [4.975, 10.562, 10.572], [9.32, 2.85, 1.817], [5.984, 7.443, 6.944], [3.728, 8.206, 0.781], [0.151, 9.569, 5.683], [0.289, 5.104, 1.292], [6.439, 10.131, 8.266], [8.754, 5.377, 7.856], [6.015, 1.335, 4.005], [4.66, 6.035, 9.56], [0.304, 0.711, 3.161], [7.135, 7.084, 4.386], [4.859, 2.315, 1.405], [2.591, 5.527, 2.617], [4.351, 8.562, 8.729], [8.221, 4.207, 0.089]], "O": [[0.903, 7.659, 0.904], [8.803, 1.907, 9.552], [5.144, 6.283, 1.877], [8.109, 8.006, 8.482], [5.075, 10.002, 2.514], [7.196, 1.454, 0.851], [0.009, 3.962, 9.516], [5.884, 3.722, 4.079], [9.273, 2.021, 4.395], [2.169, 9.079, 7.209], [3.615, 8.057, 3.256], [0.02, 7.407, 7.343]], "Si": [[8.159, 5.906, 3.933], [1.046, 8.307, 6.425], [1.59, 3.553, 6.784], [7.753, 8.734, 4.603], [1.366, 3.012, 9.672], [5.706, 7.413, 5.227], [8.996, 4.612, 6.363], [9.811, 1.179, 8.562], [0.579, 6.25, 0.078], [8.351, 2.484, 0.415], [10.242, 2.254, 3.121], [3.068, 6.095, 5.72], [5.162, 2.551, 3.098], [4.769, 7.048, 8.099], [3.559, 1.053, 6.139], [3.959, 6.443, 3.012], [5.049, 7.054, 0.405], [9.551, 9.983, 6.872], [10.428, 9.837, 3.997], [2.303, 7.968, 10.527], [5.64, 9.343, 9.607], [5.7, 1.559, 0.1], [1.657, 4.268, 1.952], [0.637, 10.323, 9.787], [5.208, 10.382, 4.089], [7.059, 8.774, 7.415], [6.34, 2.584, 5.285], [3.124, 9.639, 8.357], [2.67, 8.918, 4.24], [9.252, 2.353, 5.951], [9.309, 6.961, 8.251], [1.125, 10.384, 1.976], [4.08, 9.862, 1.254], [3.106, 5.406, 8.847], [9.177, 4.794, 9.414], [3.173, 2.046, 1.639], [2.266, 3.199, 4.431], [9.206, 4.561, 1.498], [5.389, 1.153, 7.986]]}}, "run_times": ["melt and quench on the learned potential PET-MAD-S 1.6 (with VASP's single points, to correct its pressure), 6 runs (99 to 104 atoms): 6,008 to 6,578 s each on 4 vCPUs (AMD EPYC).", "r²SCAN+rVV10 relaxation in VASP, 6 runs (99 to 104 atoms): 355 to 676 s each on 16 vCPUs (AMD EPYC).", "r²SCAN response to a field in VASP, 4 runs (99 to 104 atoms): 1,118 to 1,531 s each on 16 vCPUs (AMD EPYC).", "r²SCAN+rVV10 force constants in VASP, 4 runs (99 to 104 atoms): 420 to 1,091 s each on 16 vCPUs (AMD EPYC).", "r²SCAN+rVV10 elastic constants in VASP, 6 runs (99 to 104 atoms): 657 to 1,403 s each on 16 vCPUs (AMD EPYC).", "HSE06 levels in VASP, 4 runs (99 to 104 atoms): 90 to 157 s each on 16 vCPUs (AMD EPYC, Intel Xeon).", "r²SCAN optical spectrum in VASP, 4 runs (99 to 104 atoms): 528 to 773 s each on 16 vCPUs (AMD EPYC)."]}